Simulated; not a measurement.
{"series": "A free film of a compound in the phase polar orthorhombic (Pca2₁) with (111) faces, 5 layers of cations thick, at its crystal's own lattice, with 3 × (H2O taken up) on each face of the cell", "what_changes": "the compound", "about": "These values are gathered from the members' own records, and the series may have further members that aren't given here. A pair of members is compared in the methods that have both. The methods disagree on it if two put it in opposite orders, each by more than any stated margin, and it's otherwise too close to tell if one is within that margin. Signs are counted likewise. A percentage is null where the mean size is within the margin. Agreement between methods doesn't show that they're right.", "quantities": [{"quantity": "the film's energy over the compound's usual crystal, against free H2O at 0 K, in meV per cation", "methods_and_checks": ["Single points, in VASP unless another code is named, on r²SCAN+rVV10 structures that the learned potential PET-MAD searched, at 0 K with static nuclei. One-shot HSE06 is HSE06's energy and levels on r²SCAN+rVV10's orbitals, without self-consistency. r²SCAN+rVV10's adsorption energies of water, with no vibrations, against 10 heats measured on oxides' powders: 39% off on average (our mark is 25%), and 10 are too large in size; the changes between them are 59% off (mark 50%), and 26 of 33 go the right way. This missed our marks. r²SCAN+rVV10's adsorption energies of water and ammonia, with no vibrations, against 6 from thermal desorption off single faces of TiO2 and MgO: 24% off on average (our mark is 25%), and 5 are too large in size; the changes between them are 40% off (mark 50%), and 6 of 6 go the right way. This met our marks. r²SCAN+rVV10's surface energies with water, against 7 measured on powders: 62% off on average (our mark is 25%), and 0 are too large in size; the changes between them are 92% off (mark 50%), and 13 of 17 go the right way. This missed our marks. A search with twice the effort, from another seed, found a lower form, by over 0.02 J/m², in 3 of 34 films with an ending or moved ions that keep their phase. The largest gain was 0.09 J/m², or 8% of their mean surface energy. The records give the forms so found, but a film with no such start may have missed as much."], "members": [{"member": "HfO2", "note": "Its faces have over 11 μC/cm² of uncancelled charge.", "r²SCAN+rVV10": 91.4, "r²SCAN": 80.5, "PBEsol": 65.3, "LDA": -1.2, "one-shot HSE06": 105.2}, {"member": "ZrO2", "note": "Its faces have over 11 μC/cm² of uncancelled charge.", "r²SCAN+rVV10": 69.9, "r²SCAN": 60.0, "PBEsol": 51.2, "LDA": -14.8, "one-shot HSE06": 89.3}, {"member": "Hf0.5Zr0.5O2", "note": "Its faces have over 11 μC/cm² of uncancelled charge.", "r²SCAN+rVV10": 78.6, "r²SCAN": 68.4, "PBEsol": 56.3, "LDA": -10.7, "one-shot HSE06": 96.2}], "agreement": {"margin": 3.0, "all methods": {"on_each_member's_sign": {"agree": 0, "disagree": 2, "too_close_to_tell": 1}, "on_each_pair's_order": {"agree": 3, "disagree": 0}}, "r²SCAN against r²SCAN+rVV10": {"on_each_member's_sign": {"agree": 3, "disagree": 0}, "on_each_pair's_order": {"agree": 3, "disagree": 0}, "mean_difference": -10.3, "mean_absolute_difference_as_percent_of_the_mean_size": 12.9, "mean_absolute_difference_in_changes_between_members_as_percent_of_their_mean_size": 4.7}, "PBEsol against r²SCAN+rVV10": {"on_each_member's_sign": {"agree": 3, "disagree": 0}, "on_each_pair's_order": {"agree": 3, "disagree": 0}, "mean_difference": -22.4, "mean_absolute_difference_as_percent_of_the_mean_size": 28.0, "mean_absolute_difference_in_changes_between_members_as_percent_of_their_mean_size": 34.4}, "LDA against r²SCAN+rVV10": {"on_each_member's_sign": {"agree": 0, "disagree": 2, "too_close_to_tell": 1}, "on_each_pair's_order": {"agree": 3, "disagree": 0}, "mean_difference": -88.9, "mean_absolute_difference_as_percent_of_the_mean_size": 111.1, "mean_absolute_difference_in_changes_between_members_as_percent_of_their_mean_size": 36.7}, "one-shot HSE06 against r²SCAN+rVV10": {"on_each_member's_sign": {"agree": 3, "disagree": 0}, "on_each_pair's_order": {"agree": 3, "disagree": 0}, "mean_difference": 16.9, "mean_absolute_difference_as_percent_of_the_mean_size": 21.2, "mean_absolute_difference_in_changes_between_members_as_percent_of_their_mean_size": 26.0}}}, {"quantity": "the film's gap, in eV", "methods_and_checks": ["Single points, in VASP unless another code is named, on r²SCAN+rVV10 structures that the learned potential PET-MAD searched, at 0 K with static nuclei. One-shot HSE06 is HSE06's energy and levels on r²SCAN+rVV10's orbitals, without self-consistency. The crystals' ionisation energies in HSE06, one-shot or self-consistent, against 9 from photoemission on oxides and GaN: 7% off on average (our mark is 10%), and 3 are too large in size; the changes between them are 71% off (mark 50%), and 24 of 27 go the right way. This missed our marks. A search with twice the effort, from another seed, found a lower form, by over 0.02 J/m², in 3 of 34 films with an ending or moved ions that keep their phase. The largest gain was 0.09 J/m², or 8% of their mean surface energy. The records give the forms so found, but a film with no such start may have missed as much. With hydrogen on the faces, the levels depend on which of several nearly tied arrangements is lowest. In 33 of our first 94 watered films with several forms, those within 0.1 eV of each other differed by over 0.5 eV in the vacuum's step, and by up to 1.9 eV, or 30% of an ionisation energy. One-shot gaps are wider than self-consistent ones by 10% in TiO2, 32% in CeO2, and within 5% of them in our other compounds that had both."], "members": [{"member": "HfO2", "note": "Its faces have over 11 μC/cm² of uncancelled charge.", "r²SCAN+rVV10": 3.77, "one-shot HSE06": 4.76}, {"member": "ZrO2", "note": "Its faces have over 11 μC/cm² of uncancelled charge.", "r²SCAN+rVV10": 3.59, "one-shot HSE06": 4.85}, {"member": "Hf0.5Zr0.5O2", "note": "Its faces have over 11 μC/cm² of uncancelled charge.", "r²SCAN+rVV10": 3.64, "one-shot HSE06": 4.89}], "agreement": {"margin": 0.05, "one-shot HSE06 against r²SCAN+rVV10": {"on_each_member's_sign": {"agree": 3, "disagree": 0}, "on_each_pair's_order": {"agree": 0, "disagree": 2, "too_close_to_tell": 1}, "mean_difference": 1.17, "mean_absolute_difference_as_percent_of_the_mean_size": 31.8, "mean_absolute_difference_in_changes_between_members_as_percent_of_their_mean_size": 150.0}}}, {"quantity": "the energy of the change from the bare film, against free H2O at 0 K, in eV for each (H2O taken up)", "methods_and_checks": ["Single points, in VASP unless another code is named, on r²SCAN+rVV10 structures that the learned potential PET-MAD searched, at 0 K with static nuclei. One-shot HSE06 is HSE06's energy and levels on r²SCAN+rVV10's orbitals, without self-consistency. r²SCAN+rVV10's adsorption energies of water, with no vibrations, against 10 heats measured on oxides' powders: 39% off on average (our mark is 25%), and 10 are too large in size; the changes between them are 59% off (mark 50%), and 26 of 33 go the right way. This missed our marks. r²SCAN+rVV10's adsorption energies of water and ammonia, with no vibrations, against 6 from thermal desorption off single faces of TiO2 and MgO: 24% off on average (our mark is 25%), and 5 are too large in size; the changes between them are 40% off (mark 50%), and 6 of 6 go the right way. This met our marks. r²SCAN+rVV10's surface energies with water, against 7 measured on powders: 62% off on average (our mark is 25%), and 0 are too large in size; the changes between them are 92% off (mark 50%), and 13 of 17 go the right way. This missed our marks. A search with twice the effort, from another seed, found a lower form, by over 0.02 J/m², in 3 of 34 films with an ending or moved ions that keep their phase. The largest gain was 0.09 J/m², or 8% of their mean surface energy. The records give the forms so found, but a film with no such start may have missed as much."], "members": [{"member": "HfO2", "note": "Its faces have over 11 μC/cm² of uncancelled charge.", "r²SCAN+rVV10": -1.492, "r²SCAN": -1.341, "PBEsol": -1.311, "LDA": -1.725, "one-shot HSE06": -1.157}, {"member": "ZrO2", "note": "Its faces have over 11 μC/cm² of uncancelled charge.", "r²SCAN+rVV10": -1.396, "r²SCAN": -1.25, "PBEsol": -1.233, "LDA": -1.643, "one-shot HSE06": -1.096}, {"member": "Hf0.5Zr0.5O2", "note": "Its faces have over 11 μC/cm² of uncancelled charge.", "r²SCAN+rVV10": -1.437, "r²SCAN": -1.289, "PBEsol": -1.272, "LDA": -1.682, "one-shot HSE06": -1.123}], "agreement": {"margin": 0.03, "all methods": {"on_each_member's_sign": {"agree": 3, "disagree": 0}, "on_each_pair's_order": {"agree": 2, "disagree": 0, "too_close_to_tell": 1}}, "r²SCAN against r²SCAN+rVV10": {"on_each_member's_sign": {"agree": 3, "disagree": 0}, "on_each_pair's_order": {"agree": 3, "disagree": 0}, "mean_difference": 0.148, "mean_absolute_difference_as_percent_of_the_mean_size": 10.3, "mean_absolute_difference_in_changes_between_members_as_percent_of_their_mean_size": 5.2}, "PBEsol against r²SCAN+rVV10": {"on_each_member's_sign": {"agree": 3, "disagree": 0}, "on_each_pair's_order": {"agree": 3, "disagree": 0}, "mean_difference": 0.17, "mean_absolute_difference_as_percent_of_the_mean_size": 11.8, "mean_absolute_difference_in_changes_between_members_as_percent_of_their_mean_size": 18.8}, "LDA against r²SCAN+rVV10": {"on_each_member's_sign": {"agree": 3, "disagree": 0}, "on_each_pair's_order": {"agree": 3, "disagree": 0}, "mean_difference": -0.242, "mean_absolute_difference_as_percent_of_the_mean_size": 16.8, "mean_absolute_difference_in_changes_between_members_as_percent_of_their_mean_size": 14.6}, "one-shot HSE06 against r²SCAN+rVV10": {"on_each_member's_sign": {"agree": 3, "disagree": 0}, "on_each_pair's_order": {"agree": 2, "disagree": 0, "too_close_to_tell": 1}, "mean_difference": 0.316, "mean_absolute_difference_as_percent_of_the_mean_size": 21.9, "mean_absolute_difference_in_changes_between_members_as_percent_of_their_mean_size": 36.5}}}, {"quantity": "the vacuum's level beside the polarisation's negative face, over that beside its positive one, in eV", "methods_and_checks": ["Single points, in VASP unless another code is named, on r²SCAN+rVV10 structures that the learned potential PET-MAD searched, at 0 K with static nuclei. One-shot HSE06 is HSE06's energy and levels on r²SCAN+rVV10's orbitals, without self-consistency. It hasn't been checked against measurements. A search with twice the effort, from another seed, found a lower form, by over 0.02 J/m², in 3 of 34 films with an ending or moved ions that keep their phase. The largest gain was 0.09 J/m², or 8% of their mean surface energy. The records give the forms so found, but a film with no such start may have missed as much. With hydrogen on the faces, the levels depend on which of several nearly tied arrangements is lowest. In 33 of our first 94 watered films with several forms, those within 0.1 eV of each other differed by over 0.5 eV in the vacuum's step, and by up to 1.9 eV, or 30% of an ionisation energy."], "members": [{"member": "HfO2", "note": "Its faces have over 11 μC/cm² of uncancelled charge.", "r²SCAN+rVV10": 2.1, "r²SCAN": 2.1, "PBEsol": 1.92, "LDA": 1.91}, {"member": "ZrO2", "note": "Its faces have over 11 μC/cm² of uncancelled charge.", "r²SCAN+rVV10": 1.73, "r²SCAN": 1.73, "PBEsol": 1.57, "LDA": 1.6}, {"member": "Hf0.5Zr0.5O2", "note": "Its faces have over 11 μC/cm² of uncancelled charge.", "r²SCAN+rVV10": 1.8, "r²SCAN": 1.8, "PBEsol": 1.62, "LDA": 1.64}], "agreement": {"margin": 0.05, "all methods": {"on_each_member's_sign": {"agree": 3, "disagree": 0}, "on_each_pair's_order": {"agree": 2, "disagree": 0, "too_close_to_tell": 1}}, "r²SCAN against r²SCAN+rVV10": {"on_each_member's_sign": {"agree": 3, "disagree": 0}, "on_each_pair's_order": {"agree": 3, "disagree": 0}, "mean_difference": 0.0, "mean_absolute_difference_as_percent_of_the_mean_size": 0.0, "mean_absolute_difference_in_changes_between_members_as_percent_of_their_mean_size": 0.0}, "PBEsol against r²SCAN+rVV10": {"on_each_member's_sign": {"agree": 3, "disagree": 0}, "on_each_pair's_order": {"agree": 2, "disagree": 0, "too_close_to_tell": 1}, "mean_difference": -0.173, "mean_absolute_difference_as_percent_of_the_mean_size": 9.2, "mean_absolute_difference_in_changes_between_members_as_percent_of_their_mean_size": 5.4}, "LDA against r²SCAN+rVV10": {"on_each_member's_sign": {"agree": 3, "disagree": 0}, "on_each_pair's_order": {"agree": 2, "disagree": 0, "too_close_to_tell": 1}, "mean_difference": -0.16, "mean_absolute_difference_as_percent_of_the_mean_size": 8.5, "mean_absolute_difference_in_changes_between_members_as_percent_of_their_mean_size": 16.2}}}, {"quantity": "the polar shift in the film's middle, as a percentage of the crystal's", "methods_and_checks": ["Single points, in VASP unless another code is named, on r²SCAN+rVV10 structures that the learned potential PET-MAD searched, at 0 K with static nuclei. One-shot HSE06 is HSE06's energy and levels on r²SCAN+rVV10's orbitals, without self-consistency. It hasn't been checked against measurements. A search with twice the effort, from another seed, found a lower form, by over 0.02 J/m², in 3 of 34 films with an ending or moved ions that keep their phase. The largest gain was 0.09 J/m², or 8% of their mean surface energy. The records give the forms so found, but a film with no such start may have missed as much. With hydrogen on the faces, the levels depend on which of several nearly tied arrangements is lowest. In 33 of our first 94 watered films with several forms, those within 0.1 eV of each other differed by over 0.5 eV in the vacuum's step, and by up to 1.9 eV, or 30% of an ionisation energy."], "members": [{"member": "HfO2", "note": "Its faces have over 11 μC/cm² of uncancelled charge.", "r²SCAN+rVV10": 72.0}, {"member": "ZrO2", "note": "Its faces have over 11 μC/cm² of uncancelled charge.", "r²SCAN+rVV10": 68.0}, {"member": "Hf0.5Zr0.5O2", "note": "Its faces have over 11 μC/cm² of uncancelled charge.", "r²SCAN+rVV10": 73.0}]}]}